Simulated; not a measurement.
{"formula": "BaMgF6", "space_group": "C2/m", "property": "relaxed structure and formation energy", "method": {"name": "r²SCAN", "program": "dft", "known_error": "On oxides and halides in our tests, it missed measured formation enthalpies by 0.07 eV per atom and volumes by 1% on average. Its competing phases and elements may have used any of our builds. Put on one zero, their energies agreed within 0.13 meV per atom in nine of ten, but about one magnetic run in fifty ended in another state."}, "notes": ["A learned potential took the relaxation's first steps, and DFT finished it. No distortion of lower symmetry was looked for, except any that an order of spins or orbitals brings, so the crystal may be unstable against one.", "The hull is built from a list of measured and predicted phases of these elements, in the same method. Most of those were relaxed by a learned potential and then loosely by DFT, which in a few left the potential's cell as it was.", "A label such as F1 counts that element's sites, in the structure's order.", "The formation energy is relative to bcc Ba, hcp Mg and F₂ molecules.", "Our list of phases has no other structure of this formula, so none was compared.", "Where the moments lie on non-metals, the gap in r²SCAN can be far narrower than a hybrid functional's.", "r²SCAN can choose the wrong magnetic order, or give one to a crystal that really has none."], "caution": "Some of these results are doubtful; see the notes after them.", "values": {"formation_energy_eV_per_atom": -2.941, "energy_above_hull_meV_per_atom": 87, "cohesive_energy_eV_per_atom": 4.07, "band_gap_eV": 1.57, "gap_is_direct": false, "least_direct_gap_eV": 1.62, "density_g_per_cm3": 3.92, "volume_Å3_per_atom": 14.59, "magnetic_order": "ferromagnetic", "kind_of_order_is_decided_in_this_method": false, "net_moment_μB_per_formula_unit": 2.0, "dimensions_of_bonding": 3, "is_polar": false, "nearest_neighbours_Å": {"Mg–F": 1.9, "F–F": 1.97, "Ba–F": 2.61}, "neighbours": {"Ba": "12 F at 2.61 to 3.12 Å", "Mg": "6 F (2 at 1.90 and 4 at 2.03 Å) [MgF₆ octahedron, angles 83 to 97°]", "F1": "1 Mg at 1.90 Å and 2 Ba at 2.61 and 2.66 Å", "F2": "1 F at 1.97 Å, 1 Mg at 2.03 Å and 2 Ba at 2.81 and 3.12 Å"}, "shortest_distances_of_other_pairs_Å": {"Ba–Mg": 3.78}, "lowest_mixture_of_other_formulas": [{"formula": "Ba2Mg3F10", "space_group": "C2/m", "share_of_atoms": 0.625, "formation_energy_eV_per_atom": -3.988, "structure_is_from": "the Materials Project"}, {"formula": "F2", "space_group": "C2/c", "share_of_atoms": 0.25, "formation_energy_eV_per_atom": -0.048, "structure_is_from": "the Materials Project"}, {"formula": "BaF2", "space_group": "Fm-3m", "share_of_atoms": 0.125, "formation_energy_eV_per_atom": -4.183, "structure_is_from": "the Materials Project"}], "energy_above_that_mixture_meV_per_atom": 87}, "structure": {"cell": {"a": 6.707, "b": 8.022, "c": 4.368, "beta": 96.75}, "sites": [["Ba", "2a", 0, 0, 0], ["Mg", "2d", 0, 0.5, 0.5], ["F", "4i", 0.2215, 0, 0.5463], ["F", "8j", 0.0841, 0.3276, 0.8299]], "relaxed_in": "r²SCAN", "before_relaxation": {"source": "a calculated one from the Alexandria database", "space_group": "C2/m", "cell": {"a": 6.827, "b": 8.067, "c": 4.459, "beta": 96.35}, "sites": [["Ba", "2a", 0, 0, 0], ["Mg", "2d", 0, 0.5, 0.5], ["F", "4i", 0.2208, 0, 0.5427], ["F", "8j", 0.0837, 0.3264, 0.8234]]}}, "notes_on_the_results": {"notes": ["The lowest orders that were compared lie within 1 meV per magnetic atom of each other, so in this method the crystal would order only below about 10 K, if at all, unless other pairs of spins couple more strongly.", "Through its 12 F, Ba shares faces with 2 Mg, edges with 6 Ba, and corners with 6 Mg. Through its 6 F, Mg shares faces with 2 Ba, and corners with 6 Ba.", "The magnetic order is undecided, since the lowest states are too close to rank with confidence.", "The gap depends on the order: in r²SCAN and on the same k-points, another state, with opposed spins and no net moment, has a gap that is 0.15 eV wider.", "The band gap is indirect, from the zone-boundary point k = (0.5, 0.5, 0) to a point near k = (0.25, 0, −0.43). Both edges of the gap belong to the minority spin. The least direct gap within one spin lies at the zone-boundary point k = (0, 0, 0.5). Here k is in the reciprocal axes of the conventional cell."]}, "run_times": {"relaxation_and_ground_state": ["The learned potential PET-MAD, first guess at the structure, which DFT may not use (8 atoms): 16 s on 4 vCPUs (AMD EPYC).", "r²SCAN single point, 19 runs: from 5 s (8 atoms, 96 k-points, light settings) to 15 s (16 atoms, 40 k-points, spin-polarised, light settings) on 4 vCPUs (AMD EPYC), summing to 3.5 min.", "r²SCAN single point, 3 runs (spin-polarised): from 10 s (8 atoms, 336 k-points) to 16 s (16 atoms, 168 k-points) on 16 vCPUs (AMD EPYC), summing to 37 s.", "r²SCAN relaxation (8 atoms, 75 k-points, spin-polarised, 7 steps): 7 s on 16 vCPUs (AMD EPYC).", "r²SCAN single point, 3 runs (8 atoms, 96 k-points, spin-polarised, light settings): 27 to 30 s each on 4 vCPUs (AMD EPYC), summing to 86 s.", "r²SCAN single point with band energies, 2 runs (8 atoms, 336 k-points, spin-polarised): 11 s (bands at 53 k-points) and 13 s (bands at 174 k-points) on 16 vCPUs (AMD EPYC).", "Together these used 39 vCPU-minutes."]}}